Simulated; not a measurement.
{"formula": "Ni3Te2Se4", "space_group": "C2/m", "property": "surface energy and work function", "of": {"face": "(0 0 1)", "terminations": ["Se, with Te at 0.31 Å beneath it as cut", "Ni, with Se at 0.95 Å beneath it as cut"]}, "method": {"name": "r²SCAN on a slab", "program": "dft", "known_error": "In our r²SCAN tests on four faces of Fe and Ni, work functions were 0.25 to 1.0 eV too low, and Fe's mean surface energy matched measurement; other magnets' are untested."}, "notes": ["The slab was started in the crystal's magnetic order, and no other was tried at the face.", "The surface stress is rough: in our test on one face of a metal, it went from 0.8 to 1.9 N/m with the mesh and the thickness.", "The moments are sizes, for each element's outermost atoms, however deep those lie. Each is within a sphere whose radius is about 0.4 of its atom's shortest bond, so a change in that bond at the face changes the value by that alone.", "The cut breaks 8.5 Ni–Se (2.44 to 2.52 Å) and 5.7 Te–Se (2.84 Å) bonds per nm², for the two new faces together.", "The slab's two sides differ, so its energy and stress are their means, and any pair of numbers is in the order of the terminations.", "The slab is bare and stoichiometric. A learned potential (PET-OMat) chose its cut and starting positions, from which r²SCAN relaxed it, with its middle held. A reconstruction may have been missed, and no other thickness was tried.", "The values leave out spin–orbit coupling.", "The remaining notes are on the crystal's structure and ground state.", "Without a U, r²SCAN can turn an insulating sulfide or selenide with moments into a metal, as r²SCAN did GaV₄S₈ in our tests, though most such metals had no gap in HSE06 either.", "r²SCAN can give a metal moments that are too large, or that the real one lacks, and can choose the wrong order."], "caution": "Some of these results are doubtful; see the notes after them.", "structure": {"cell": {"a": 18.99, "b": 3.717, "c": 4.999, "beta": 89.78}, "sites": [["Ni", "2a", 0, 0, 0], ["Ni", "4i", 0.3468, 0, 0.4716], ["Te", "4i", 0.2117, 0, 0.2526], ["Se", "4i", 0.1185, 0, 0.8097], ["Se", "4i", 0.4609, 0, 0.695]], "relaxed_in": "r²SCAN", "starting_structure": "a calculated one from the Open Quantum Materials Database", "slab": {"atoms": 36, "thickness_A": 20.0, "surface_cell": {"a": 3.72, "b": 9.68, "gamma": 101.1}}}, "values": {"mean_surface_energy_J_per_m2": 0.31, "work_function_eV": [5.15, 5.1], "mean_tensile_surface_stress_averaged_over_directions_N_per_m": 1.3, "outer_atoms_move_out_from_slab_middle_A": [{"Se": 0.12}, {"Ni": -2.27}], "moment_within_spheres_of_topmost_atoms_μB": [{"Ni": 0.04}, {"Ni": 0.1}], "their_moment_within_spheres_in_the_crystal_μB": [{"Ni": 0.53}, {"Ni": 1.02}]}, "ground_state": {"method": "r²SCAN", "program": "dft", "energy_above_hull_meV_per_atom": 24, "magnetic_order": "antiferromagnetic"}, "notes_on_the_results": {"notes": ["Relaxing forms new Ni–Se bonds of 2.45 Å in place of severed ones.", "It moves Ni atoms by up to 2.3 Å, so the values are of a face that has rearranged, and may no longer end as it was cut.", "The atoms of so soft a crystal can stay where the learned potential left them, with forces under the limit, so the outer atoms' moves are unsure.", "Another cut of this face, which the learned potential puts about as low or lower, wasn't calculated to the end or failed a check."]}, "run_times": {"this_property": ["The learned potential PET-OMat, first guess at the structure, which DFT may not use (18 atoms): 11 s on 4 vCPUs (AMD EPYC).", "The learned potential PET-OMat, screening and relaxations of candidate slabs, 3 runs (at most 96 atoms): from 53 s (1 face) to 5.7 min (13 faces) on 16 vCPUs, summing to 7.5 min.", "r²SCAN relaxation in a fixed cell, 6 runs (spin-polarised, cell with vacuum): from 2.3 min (36 atoms, 40 k-points, 5 steps) to 9.6 min (54 atoms, 20 k-points, 7 steps) on 16 vCPUs, summing to 32 min.", "r²SCAN single point, 10 runs (spin-polarised): from 80 s (18 atoms, 675 k-points) to 21 min (54 atoms, 45 k-points, cell with vacuum) on 16 vCPUs, summing to 50 min.", "Together these used 24 vCPU-hours.", "These runs were for 6 cuts of its faces together."]}}